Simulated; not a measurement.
{"formula": "Ti6IrHg", "space_group": "Pm-3", "property": "Bader charges", "method": {"name": "r²SCAN, with Bader's analysis of the density", "program": "our DFT code", "known_error": "In our tests on over 100 crystals, our DFT code's and VASP's mean charges of an element differed by 0.01 e in the median, and by about 0.3 e at most, in perchlorates, where our DFT code's match a calculation with all the electrons."}, "notes": ["A Bader charge is not an oxidation state: in a salt it's usually smaller, and in an alloy it also counts how the atoms share the space.", "Our own script averages the atoms' charges, and gives any maximum of the density on a bond between two like atoms of a non-metal or metalloid to those atoms.", "Electrons between the atoms, as in an electride, count as an atom's unless the density has a maximum there.", "The values leave out spin–orbit coupling."], "caution": "The crystal's structure or ground state is in some doubt; see the notes after the results.", "structure": {"cell": {"a": 5.083}, "sites": [["Ti", "6f", 0.2384, 0, 0.5], ["Ir", "1a", 0, 0, 0], ["Hg", "1b", 0.5, 0.5, 0.5]], "relaxed_in": "r²SCAN", "starting_structure": "a calculated one from the Open Quantum Materials Database"}, "values": {"mean_charges_e": {"Ti": 0.86, "Ir": -3.01, "Hg": -2.14}, "mean_basin_volumes_Å3": {"Ti": 12.5, "Ir": 29.1, "Hg": 27.1}}, "ground_state": {"method": "r²SCAN", "program": "our DFT code", "energy_above_hull_meV_per_atom": 16, "magnetic_order": "antiferromagnetic", "kind_of_order_is_decided_in_this_method": false}, "notes_on_the_results": {"notes": ["The remaining notes are on the crystal's structure and ground state.", "The magnetic order is undecided, since the lowest states are too close to rank with confidence. DFT often gives a metal weak moments that the real one lacks, so this one's may not be real."]}, "run_times": {"this_property": ["Our DFT code, r²SCAN single point with Bader charges (16 atoms, 7×7×7 k-mesh, spin-polarised): 51 s on 16 vCPUs (Intel Xeon)."]}}